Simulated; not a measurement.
{"formula": "AgGaSeS", "space_group": "I2_12_12_1", "property": "effective masses", "method": {"name": "r²SCAN without spin–orbit coupling or phonons, as the bare bands' conductivity masses, averaged over each edge's carriers at 300 K", "program": "The DFT code and BoltzTraP2 26.3.1", "known_error": "In our tests against HSE06 with spin–orbit coupling, r²SCAN's mean masses were 8% off for the electrons of 12 semiconductors and 13% off for the holes of nine, which were mostly too light."}, "notes": ["A carrier's mass is the harmonic mean over directions.", "The distance to the next band is the least at one k-point, among the states within 0.1 eV of the edge.", "The remaining notes are on the crystal's structure and ground state.", "r²SCAN puts Cu's and Ag's filled d levels too high, so such a compound's gap is typically 0.6 to 1.1 eV too narrow, and can close."], "values": {"electron_mass_mₑ": 0.15, "electron_masses_by_direction_mₑ": {"along c": 0.15, "along a": 0.15, "along b": 0.16}, "electron_density_of_states_mass_mₑ": 0.15, "effective_density_of_conduction_states_at_300_K_per_cm3": 1.4e+18, "conduction_bottom_at": "Γ", "distance_to_the_next_conduction_band_eV": 1.67, "hole_mass_mₑ": 0.93, "hole_masses_by_direction_mₑ": {"along c": 0.68, "along b": 1.1, "along a": 1.2}, "hole_density_of_states_mass_mₑ": 1.2, "effective_density_of_valence_states_at_300_K_per_cm3": 3.2e+19, "valence_top_at": "Γ", "distance_to_the_next_valence_band_eV": 0.09}, "structure": {"cell": {"a": 5.77, "b": 5.988, "c": 10.69}, "sites": [["Ag", "4c", 0, 0.25, 0.1057], ["Ga", "4c", 0, 0.25, 0.6228], ["Se", "4a", 0.2737, 0, 0.25], ["S", "4b", 0.25, 0.5466, 0]], "relaxed_in": "r²SCAN", "starting_structure": "a calculated one from the Open Quantum Materials Database"}, "ground_state": {"method": "r²SCAN", "program": "dft", "energy_above_hull_meV_per_atom": 4, "magnetic_order": "none"}, "run_times": {"this_property": ["r²SCAN single point with band energies (8 atoms, 72 k-points, bands at 58 k-points): 24 s on 4 vCPUs (AMD EPYC).", "r²SCAN single point with band energies, 5 runs (8 atoms, 72 k-points): from 12 s (bands at 169 k-points) to 19 s (bands at 272 k-points) on 16 vCPUs (AMD EPYC), summing to 85 s.", "BoltzTraP2, band interpolation and Boltzmann transport (8 atoms, 4 bands, 729 irreducible k-points): 26 s on 4 vCPUs (AMD EPYC).", "Together these used 26 vCPU-minutes."]}}